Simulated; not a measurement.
{"material": "amorphous Hf₀.₈Ga₀.₂O₁.₉ on InAlAs₂", "family": "amorphous insulators on silicon, germanium and other cubic channels", "design": {"channel": "InAlAs2", "host": "Hf", "guest": "Ga", "share": 0.2, "nitrogen": 0}, "what": "one periodic stack of amorphous Hf₀.₈Ga₀.₂O₁.₉ and InAlAs₂(001), with two interfaces", "formula": "Al24Ga10Hf40In24As40O107", "method": "A stack is periodic, with two abrupt interfaces on InAlAs₂(001), and has no native oxide, interlayer, hydrogen or fixed charge. Both of the channel's faces end in Al and In. The insulator has just enough extra anions to take the electrons of the faces' cut bonds. The channel is an unstrained, ordered cell of eight atoms, and not a random alloy. The insulator was melted and quenched between the faces by the learned potential PET-MAD, with every mass set to 25 u, under restraints that keep the channel whole, its back bonds free of anions, the anions apart and the film unpolarised. Then r²SCAN relaxed it for up to about eight steps at one k-point, with the channel's inner planes held, and lined up the two sides by the potentials at their atoms. The insulator's edges are medians over 6 cells of the glass alone, which PET-MAD quenched and r²SCAN relaxed. They are from PBE0 with 1/ε∞ of exact exchange, in one snapshot of PET-MAD's zero-point and 300 K vibrations. The channel's edges are HSE06's at r²SCAN's lattice, with the valence edge raised as spin–orbit coupling raises r²SCAN's. The code is our DFT code, but for the channel's lattice and spin–orbit shift and the glass's ε∞, which are VASP's.", "check_against_measurements": {"summary": "This method failed its check, against internal photoemission from one group on 12 channels and photoemission from seven groups on silicon. Between channels, a change in the insulator's conduction edge over the channel's valence edge was 0.68 eV off (root mean square), where 0.5 was allowed and predicting no change gives 0.70. A change of insulator was 0.69 eV off for electrons, against 0.64, and 0.87 for holes, against 0.92. Without silica, both were about twice as far off as predicting no change. Against internal photoemission, the conduction edges of insulators other than silica lay 0.5 eV too low on silicon, on average, and 0.5 eV too high on germanium. Barriers for holes were 0.7 eV too high on average, and Al₂O₃'s and HfO₂'s on silicon 0.9 to 2.3 eV too high. Nine of the alloy channels weren't compared, SiGe among them. The channel's gap, which the barrier for electrons subtracts, is unchecked, as are the density, the permittivity and the bonds.", "properties": {}}, "caveats": ["The potential feels no long-range field, and it sets where the ions near the interface end up, and so the interface's dipole. Melting eight pairs again in r²SCAN moved their mean barriers by up to 0.7 eV, and the standard errors leave that out.", "A stack has a gap if r²SCAN gives it over 0.3 eV at its one k-point. The others are averaged in, and the mean is unsound if they are the majority.", "By our own rule, a cell is partly crystallised if its cations' strongest Bragg peak is over half a perfect crystal's. Glassy ones have 0.15 to 0.4 of it, and some lie between.", "The hybrid's gaps of these glasses can miss those of real films by about 2 eV either way. Silica's is 9.9 eV against a measured 8.9 (Afanas'ev and Stesmans, 2000)."], "this_stack": {"electron_barrier_ev": 0.885, "hole_barrier_ev": 3.473, "r2scan_gap_at_one_k_point_ev": 1.797}, "mean_of_all_stacks": {"electron_barrier_ev": 1.447, "hole_barrier_ev": 2.91, "percent_with_a_gap": 100.0}, "partly_crystallised": false, "strongest_bragg_peak_of_the_cations": 0.201, "mean_atom_of_the_channel_faces": {"bonds_to_insulator_anions": 2.188, "bonds_to_insulator_cations": 0.125, "bonds_along_the_face": 0.0, "share_with_under_four_bonds": 0.0}, "largest_force_left_ev_angstrom": 0.284, "quench_ps": 13.8, "structure_from_learned_potential": {"lattice_angstrom": [[11.771, 0.0, 0.0], [0.0, 11.771, 0.0], [0.0, 0.0, 31.468]], "sites_fractional": [["Al", 0.0018, 0.9848, 0.4882], ["In", 0.2313, 0.2035, 0.4636], ["Al", 0.0261, 0.515, 0.482], ["In", 0.2243, 0.7378, 0.4543], ["Al", 0.5276, 0.9555, 0.4888], ["In", 0.7793, 0.3126, 0.4605], ["Al", 0.5125, 0.544, 0.4625], ["In", 0.7474, 0.7303, 0.4508], ["As", 0.1095, 0.3643, 0.4257], ["As", 0.4009, 0.1091, 0.4251], ["As", 0.0972, 0.8906, 0.4214], ["As", 0.3849, 0.6372, 0.4124], ["As", 0.605, 0.3896, 0.4203], ["As", 0.8888, 0.1349, 0.4266], ["As", 0.6113, 0.8794, 0.4196], ["As", 0.9115, 0.6147, 0.4211], ["Al", 0.9986, 0.2482, 0.3756], ["In", 0.2537, 0.0044, 0.3754], ["Al", 0.0017, 0.7529, 0.3731], ["In", 0.2433, 0.4893, 0.3764], ["Al", 0.4948, 0.2461, 0.3755], ["In", 0.7537, 0.0118, 0.3775], ["Al", 0.5053, 0.758, 0.3712], ["In", 0.7553, 0.5033, 0.3735], ["As", 0.1142, 0.125, 0.3273], ["As", 0.3858, 0.375, 0.3273], ["As", 0.1142, 0.625, 0.3273], ["As", 0.3858, 0.875, 0.3273], ["As", 0.6142, 0.125, 0.3273], ["As", 0.8858, 0.375, 0.3273], ["As", 0.6142, 0.625, 0.3273], ["As", 0.8858, 0.875, 0.3273], ["Al", 0.0, 0.0, 0.2805], ["In", 0.25, 0.25, 0.2805], ["Al", 0.0, 0.5, 0.2805], ["In", 0.25, 0.75, 0.2805], ["Al", 0.5, 0.0, 0.2805], ["In", 0.75, 0.25, 0.2805], ["Al", 0.5, 0.5, 0.2805], ["In", 0.75, 0.75, 0.2805], ["As", 0.1142, 0.375, 0.2338], ["As", 0.3858, 0.125, 0.2338], ["As", 0.1142, 0.875, 0.2338], ["As", 0.3858, 0.625, 0.2338], ["As", 0.6142, 0.375, 0.2338], ["As", 0.8858, 0.125, 0.2338], ["As", 0.6142, 0.875, 0.2338], ["As", 0.8858, 0.625, 0.2338], ["Al", 0.0, 0.25, 0.187], ["In", 0.25, 0.0, 0.187], ["Al", 0.0, 0.75, 0.187], ["In", 0.25, 0.5, 0.187], ["Al", 0.5, 0.25, 0.187], ["In", 0.75, 0.0, 0.187], ["Al", 0.5, 0.75, 0.187], ["In", 0.75, 0.5, 0.187], ["As", 0.1142, 0.125, 0.1403], ["As", 0.3858, 0.375, 0.1403], ["As", 0.1142, 0.625, 0.1403], ["As", 0.3858, 0.875, 0.1403], ["As", 0.6142, 0.125, 0.1403], ["As", 0.8858, 0.375, 0.1403], ["As", 0.6142, 0.625, 0.1403], ["As", 0.8858, 0.875, 0.1403], ["Al", 0.0039, 0.0006, 0.0918], ["In", 0.2512, 0.2507, 0.0908], ["Al", 0.003, 0.4942, 0.0947], ["In", 0.2524, 0.7548, 0.0919], ["Al", 0.4984, 0.0027, 0.0912], ["In", 0.7554, 0.2438, 0.0902], ["Al", 0.503, 0.4972, 0.0933], ["In", 0.75, 0.7496, 0.0943], ["As", 0.1088, 0.3743, 0.0445], ["As", 0.3888, 0.1296, 0.0419], ["As", 0.1323, 0.8948, 0.0444], ["As", 0.3934, 0.6257, 0.0475], ["As", 0.6241, 0.3809, 0.0451], ["As", 0.8907, 0.1175, 0.0409], ["As", 0.6133, 0.8711, 0.0453], ["As", 0.8962, 0.6257, 0.0507], ["Al", 0.0063, 0.2465, 0.9905], ["In", 0.2294, 0.0499, 0.9883], ["Al", 0.0254, 0.7467, 0.0077], ["In", 0.2326, 0.5256, 0.0056], ["Al", 0.4983, 0.2681, 0.9976], ["In", 0.7876, 0.9451, 0.0017], ["Al", 0.5095, 0.7393, 0.9967], ["In", 0.7438, 0.5325, 0.0022], ["O", 0.5226, 0.8262, 0.5204], ["O", 0.1976, 0.8419, 0.9175], ["O", 0.5532, 0.4878, 0.9107], ["Hf", 0.3864, 0.4262, 0.9204], ["O", 0.3088, 0.0311, 0.9278], ["O", 0.5009, 0.9831, 0.8889], ["O", 0.6825, 0.0892, 0.7521], ["O", 0.6995, 0.815, 0.5868], ["Hf", 0.8598, 0.8601, 0.5537], ["O", 0.667, 0.5701, 0.7556], ["O", 0.6987, 0.9461, 0.8224], ["O", 0.1768, 0.1628, 0.667], ["O", 0.4923, 0.4697, 0.6175], ["O", 0.4842, 0.8899, 0.6167], ["Hf", 0.6554, 0.9057, 0.8852], ["O", 0.5154, 0.0323, 0.7963], ["Ga", 0.3595, 0.7552, 0.7424], ["Hf", 0.8504, 0.308, 0.7762], ["O", 0.3262, 0.1597, 0.8247], ["Ga", 0.8651, 0.4098, 0.9178], ["O", 0.5566, 0.2193, 0.8608], ["O", 0.2207, 0.3809, 0.808], ["Hf", 0.3874, 0.124, 0.8827], ["Hf", 0.1767, 0.7111, 0.6607], ["Hf", 0.6526, 0.9534, 0.6225], ["O", 0.7359, 0.346, 0.7182], ["O", 0.4497, 0.8867, 0.7419], ["O", 0.8031, 0.0008, 0.5874], ["Hf", 0.3508, 0.3735, 0.6065], ["O", 0.0404, 0.5881, 0.5356], ["O", 0.5218, 0.195, 0.6926], ["O", 0.2709, 0.2079, 0.5349], ["O", 0.6921, 0.8217, 0.7548], ["O", 0.9372, 0.9497, 0.83], ["Hf", 0.9049, 0.8217, 0.917], ["Hf", 0.1931, 0.2122, 0.7883], ["O", 0.7316, 0.3291, 0.8967], ["Hf", 0.4562, 0.6272, 0.6379], ["O", 0.0594, 0.3277, 0.5476], ["O", 0.9745, 0.8128, 0.5966], ["Hf", 0.9916, 0.5825, 0.7314], ["O", 0.7457, 0.8922, 0.9377], ["Hf", 0.165, 0.6709, 0.9156], ["O", 0.9543, 0.4296, 0.8716], ["O", 0.3111, 0.1212, 0.7486], ["O", 0.6304, 0.0612, 0.4943], ["O", 0.6181, 0.656, 0.9725], ["O", 0.2556, 0.4796, 0.5639], ["O", 0.1059, 0.0932, 0.8276], ["O", 0.4669, 0.692, 0.5808], ["O", 0.8788, 0.1972, 0.5639], ["Hf", 0.0453, 0.2197, 0.7015], ["O", 0.1313, 0.8789, 0.6693], ["O", 0.9142, 0.8177, 0.9814], ["O", 0.6205, 0.6301, 0.4816], ["Hf", 0.8274, 0.8434, 0.8027], ["O", 0.3561, 0.7575, 0.6827], ["O", 0.826, 0.171, 0.8136], ["O", 0.782, 0.7479, 0.5167], ["O", 0.9121, 0.4426, 0.5977], ["Hf", 0.3644, 0.4633, 0.7945], ["O", 0.2666, 0.7332, 0.5239], ["O", 0.1645, 0.5895, 0.7101], ["O", 0.163, 0.5645, 0.8593], ["Hf", 0.2087, 0.7008, 0.8182], ["Hf", 0.6268, 0.6974, 0.5435], ["O", 0.4138, 0.3778, 0.9778], ["O", 0.2991, 0.9609, 0.8503], ["O", 0.8619, 0.9969, 0.5116], ["Hf", 0.0873, 0.4729, 0.5834], ["Hf", 0.8494, 0.4164, 0.6566], ["O", 0.0959, 0.8041, 0.8399], ["O", 0.5674, 0.193, 0.9575], ["O", 0.1744, 0.5674, 0.4747], ["Ga", 0.2904, 0.5643, 0.5163], ["O", 0.6808, 0.3461, 0.7984], ["Hf", 0.683, 0.181, 0.6991], ["Hf", 0.4056, 0.1304, 0.5643], ["O", 0.1273, 0.6636, 0.9811], ["O", 0.8025, 0.8278, 0.6747], ["O", 0.4275, 0.5098, 0.5047], ["Hf", 0.612, 0.3938, 0.8564], ["Hf", 0.7302, 0.1116, 0.5388], ["Ga", 0.62, 0.4235, 0.7483], ["O", 0.353, 0.3612, 0.6734], ["O", 0.0266, 0.8538, 0.5195], ["O", 0.9126, 0.3297, 0.9625], ["O", 0.0004, 0.6875, 0.9102], ["O", 0.5872, 0.6696, 0.6756], ["O", 0.7888, 0.5419, 0.936], ["Hf", 0.3707, 0.8591, 0.9053], ["Hf", 0.1162, 0.9498, 0.8682], ["Hf", 0.9624, 0.0756, 0.789], ["O", 0.9266, 0.2604, 0.6532], ["Hf", 0.0589, 0.4569, 0.8258], ["O", 0.8968, 0.4763, 0.7836], ["O", 0.014, 0.7257, 0.6985], ["Ga", 0.6606, 0.1957, 0.9141], ["Hf", 0.3494, 0.1898, 0.6892], ["Hf", 0.1864, 0.0145, 0.6362], ["Hf", 0.3812, 0.8494, 0.5633], ["Hf", 0.9073, 0.1163, 0.6195], ["O", 0.714, 0.294, 0.5324], ["Ga", 0.8939, 0.3462, 0.5477], ["O", 0.9151, 0.934, 0.7508], ["O", 0.0902, 0.6221, 0.6167], ["O", 0.3419, 0.2754, 0.9028], ["O", 0.6639, 0.542, 0.5647], ["O", 0.0846, 0.5945, 0.786], ["Hf", 0.6596, 0.1142, 0.8208], ["Hf", 0.6194, 0.3893, 0.5787], ["Hf", 0.7255, 0.7009, 0.7079], ["O", 0.4697, 0.4015, 0.7535], ["Hf", 0.2039, 0.4386, 0.6852], ["O", 0.0706, 0.0893, 0.5924], ["Hf", 0.0996, 0.7419, 0.5623], ["O", 0.4106, 0.9961, 0.5218], ["O", 0.9904, 0.0445, 0.669], ["O", 0.9973, 0.9552, 0.9112], ["O", 0.2614, 0.8361, 0.7768], ["O", 0.2661, 0.5334, 0.9378], ["Hf", 0.6498, 0.6259, 0.9097], ["O", 0.2344, 0.7879, 0.6019], ["O", 0.836, 0.5667, 0.6913], ["O", 0.0903, 0.1107, 0.7479], ["O", 0.0951, 0.1002, 0.4974], ["O", 0.4194, 0.8029, 0.9608], ["O", 0.6996, 0.5469, 0.8482], ["O", 0.7095, 0.3521, 0.6306], ["O", 0.3133, 0.7197, 0.869], ["O", 0.7914, 0.7807, 0.8649], ["O", 0.2961, 0.9986, 0.5862], ["O", 0.5951, 0.0793, 0.5808], ["O", 0.7137, 0.078, 0.8835], ["Ga", 0.4386, 0.9051, 0.6749], ["O", 0.4732, 0.3005, 0.5652], ["O", 0.8905, 0.1909, 0.7338], ["O", 0.7505, 0.0921, 0.653], ["Ga", 0.6006, 0.9482, 0.7468], ["O", 0.3545, 0.2006, 0.6201], ["O", 0.3469, 0.6256, 0.7761], ["Ga", 0.7768, 0.5751, 0.7986], ["O", 0.1104, 0.1632, 0.9703], ["O", 0.1927, 0.3063, 0.7277], ["Hf", 0.3536, 0.9953, 0.7893], ["O", 0.4455, 0.441, 0.8468], ["O", 0.2998, 0.5654, 0.6484], ["O", 0.5892, 0.9539, 0.6848], ["O", 0.0107, 0.421, 0.6997], ["Ga", 0.1172, 0.1794, 0.5477], ["O", 0.899, 0.4221, 0.496], ["O", 0.0202, 0.2942, 0.7941], ["O", 0.3352, 0.0176, 0.6722], ["O", 0.1666, 0.3781, 0.6283], ["O", 0.5613, 0.7613, 0.8899], ["Hf", 0.9548, 0.8853, 0.6917], ["O", 0.8613, 0.69, 0.7711]]}, "structure_after_r2scan": {"lattice_angstrom": [[11.771, 0.0, 0.0], [0.0, 11.771, 0.0], [0.0, 0.0, 31.468]], "sites_fractional": [["Al", 0.9942, 0.9733, 0.4892], ["In", 0.2212, 0.1957, 0.4668], ["Al", 0.016, 0.5075, 0.4836], ["In", 0.216, 0.7276, 0.456], ["Al", 0.514, 0.9432, 0.4875], ["In", 0.775, 0.3065, 0.4609], ["Al", 0.5032, 0.5356, 0.4637], ["In", 0.7388, 0.7212, 0.4518], ["As", 0.1053, 0.3579, 0.4273], ["As", 0.3947, 0.1077, 0.4271], ["As", 0.0933, 0.8834, 0.423], ["As", 0.3783, 0.6324, 0.4138], ["As", 0.6001, 0.3832, 0.4214], ["As", 0.8845, 0.1302, 0.4273], ["As", 0.6068, 0.8714, 0.4199], ["As", 0.9063, 0.6111, 0.4225], ["Al", 0.9947, 0.2446, 0.3757], ["In", 0.2505, 0.0013, 0.3763], ["Al", 0.9976, 0.7486, 0.3735], ["In", 0.2389, 0.4841, 0.3764], ["Al", 0.4912, 0.2426, 0.3756], ["In", 0.7497, 0.0071, 0.3777], ["Al", 0.4999, 0.7522, 0.3712], ["In", 0.7505, 0.4984, 0.374], ["As", 0.1142, 0.125, 0.3273], ["As", 0.3858, 0.375, 0.3273], ["As", 0.1142, 0.625, 0.3273], ["As", 0.3858, 0.875, 0.3273], ["As", 0.6142, 0.125, 0.3273], ["As", 0.8858, 0.375, 0.3273], ["As", 0.6142, 0.625, 0.3273], ["As", 0.8858, 0.875, 0.3273], ["Al", 0.0, 0.0, 0.2805], ["In", 0.25, 0.25, 0.2805], ["Al", 0.0, 0.5, 0.2805], ["In", 0.25, 0.75, 0.2805], ["Al", 0.5, 0.0, 0.2805], ["In", 0.75, 0.25, 0.2805], ["Al", 0.5, 0.5, 0.2805], ["In", 0.75, 0.75, 0.2805], ["As", 0.1142, 0.375, 0.2338], ["As", 0.3858, 0.125, 0.2338], ["As", 0.1142, 0.875, 0.2338], ["As", 0.3858, 0.625, 0.2338], ["As", 0.6142, 0.375, 0.2338], ["As", 0.8858, 0.125, 0.2338], ["As", 0.6142, 0.875, 0.2338], ["As", 0.8858, 0.625, 0.2338], ["Al", 0.0, 0.25, 0.187], ["In", 0.25, 0.0, 0.187], ["Al", 0.0, 0.75, 0.187], ["In", 0.25, 0.5, 0.187], ["Al", 0.5, 0.25, 0.187], ["In", 0.75, 0.0, 0.187], ["Al", 0.5, 0.75, 0.187], ["In", 0.75, 0.5, 0.187], ["As", 0.1142, 0.125, 0.1403], ["As", 0.3858, 0.375, 0.1403], ["As", 0.1142, 0.625, 0.1403], ["As", 0.3858, 0.875, 0.1403], ["As", 0.6142, 0.125, 0.1403], ["As", 0.8858, 0.375, 0.1403], ["As", 0.6142, 0.625, 0.1403], ["As", 0.8858, 0.875, 0.1403], ["Al", 0.0055, 0.998, 0.0916], ["In", 0.2533, 0.2481, 0.0914], ["Al", 0.0027, 0.4944, 0.0947], ["In", 0.2539, 0.7531, 0.092], ["Al", 0.5016, 0.9991, 0.0913], ["In", 0.7587, 0.2407, 0.0913], ["Al", 0.5043, 0.4955, 0.0941], ["In", 0.7509, 0.7488, 0.0948], ["As", 0.1075, 0.3694, 0.0458], ["As", 0.3937, 0.1279, 0.0424], ["As", 0.1324, 0.8901, 0.0436], ["As", 0.394, 0.6209, 0.048], ["As", 0.6298, 0.3811, 0.0475], ["As", 0.8902, 0.1134, 0.0409], ["As", 0.6179, 0.8692, 0.0445], ["As", 0.8952, 0.6259, 0.0503], ["Al", 0.0061, 0.2422, 0.9923], ["In", 0.2318, 0.0504, 0.9912], ["Al", 0.0237, 0.7427, 0.006], ["In", 0.2332, 0.5179, 0.0075], ["Al", 0.511, 0.2651, 0.0005], ["In", 0.7955, 0.9371, 0.0008], ["Al", 0.515, 0.732, 0.9985], ["In", 0.7429, 0.5313, 0.0026], ["O", 0.5047, 0.8123, 0.5195], ["O", 0.212, 0.8243, 0.9249], ["O", 0.5572, 0.4762, 0.9113], ["Hf", 0.3903, 0.4152, 0.923], ["O", 0.2814, 0.0363, 0.9238], ["O", 0.4988, 0.9737, 0.9012], ["O", 0.6613, 0.061, 0.7535], ["O", 0.6838, 0.8067, 0.5877], ["Hf", 0.8482, 0.8504, 0.5543], ["O", 0.6557, 0.5431, 0.757], ["O", 0.6717, 0.9241, 0.8232], ["O", 0.1564, 0.131, 0.6691], ["O", 0.474, 0.4476, 0.6176], ["O", 0.4674, 0.8954, 0.612], ["Hf", 0.6463, 0.8965, 0.888], ["O", 0.4898, 0.0544, 0.8138], ["Ga", 0.358, 0.7537, 0.7466], ["Hf", 0.8574, 0.2768, 0.7872], ["O", 0.3002, 0.1542, 0.8294], ["Ga", 0.8619, 0.4013, 0.9187], ["O", 0.556, 0.2102, 0.8668], ["O", 0.2124, 0.3754, 0.8048], ["Hf", 0.3935, 0.1139, 0.8804], ["Hf", 0.1637, 0.6941, 0.6651], ["Hf", 0.6353, 0.947, 0.6201], ["O", 0.6908, 0.3353, 0.7075], ["O", 0.4506, 0.8832, 0.7552], ["O", 0.7867, 0.9906, 0.5873], ["Hf", 0.3344, 0.3489, 0.6075], ["O", 0.0303, 0.576, 0.5381], ["O", 0.4999, 0.1605, 0.6968], ["O", 0.2572, 0.1994, 0.5402], ["O", 0.6741, 0.7901, 0.7568], ["O", 0.8922, 0.9001, 0.8462], ["Hf", 0.9089, 0.8254, 0.9113], ["Hf", 0.1722, 0.2003, 0.7918], ["O", 0.7368, 0.3154, 0.8952], ["Hf", 0.445, 0.6031, 0.6389], ["O", 0.0477, 0.3121, 0.5512], ["O", 0.9576, 0.7981, 0.5981], ["Hf", 0.9807, 0.5614, 0.7329], ["O", 0.7512, 0.8881, 0.9361], ["Hf", 0.166, 0.6584, 0.9176], ["O", 0.9462, 0.4356, 0.8725], ["O", 0.2862, 0.104, 0.7516], ["O", 0.6198, 0.0447, 0.4949], ["O", 0.6214, 0.6526, 0.9712], ["O", 0.2447, 0.4643, 0.5656], ["O", 0.1023, 0.0689, 0.8367], ["O", 0.4511, 0.6868, 0.5851], ["O", 0.8632, 0.1873, 0.5673], ["Hf", 0.0234, 0.1895, 0.7037], ["O", 0.1133, 0.8634, 0.6748], ["O", 0.9183, 0.8139, 0.9773], ["O", 0.6125, 0.6205, 0.4826], ["Hf", 0.7941, 0.8065, 0.8072], ["O", 0.3529, 0.7484, 0.6868], ["O", 0.8335, 0.1224, 0.8141], ["O", 0.7688, 0.7385, 0.5185], ["O", 0.9026, 0.4309, 0.6005], ["Hf", 0.3548, 0.4626, 0.7989], ["O", 0.2522, 0.7224, 0.5279], ["O", 0.1537, 0.5687, 0.7145], ["O", 0.163, 0.557, 0.8599], ["Hf", 0.1943, 0.7066, 0.8205], ["Hf", 0.6123, 0.6884, 0.5439], ["O", 0.4241, 0.372, 0.9802], ["O", 0.3182, 0.9428, 0.8537], ["O", 0.8544, 0.9878, 0.5125], ["Hf", 0.0756, 0.4598, 0.5854], ["Hf", 0.8318, 0.3948, 0.658], ["O", 0.1093, 0.8293, 0.8453], ["O", 0.592, 0.1877, 0.9645], ["O", 0.1653, 0.5591, 0.4772], ["Ga", 0.2802, 0.5498, 0.5183], ["O", 0.6771, 0.308, 0.7992], ["Hf", 0.6628, 0.165, 0.7021], ["Hf", 0.3948, 0.1134, 0.5656], ["O", 0.1227, 0.651, 0.9818], ["O", 0.797, 0.8054, 0.6828], ["O", 0.4221, 0.5053, 0.5079], ["Hf", 0.6055, 0.3795, 0.859], ["Hf", 0.7199, 0.1024, 0.5373], ["Ga", 0.605, 0.3981, 0.749], ["O", 0.3356, 0.3377, 0.6758], ["O", 0.0154, 0.843, 0.5217], ["O", 0.9133, 0.3237, 0.9631], ["O", 0.0041, 0.6901, 0.9074], ["O", 0.5768, 0.6415, 0.6762], ["O", 0.7861, 0.5324, 0.9363], ["Hf", 0.3853, 0.8335, 0.9066], ["Hf", 0.1526, 0.9586, 0.8877], ["Hf", 0.9648, 0.0147, 0.8073], ["O", 0.9151, 0.2427, 0.6533], ["Hf", 0.0556, 0.4553, 0.8283], ["O", 0.8911, 0.451, 0.7828], ["O", 0.0036, 0.7042, 0.7004], ["Ga", 0.665, 0.185, 0.9162], ["Hf", 0.3272, 0.1667, 0.6911], ["Hf", 0.1734, 0.9848, 0.6351], ["Hf", 0.3644, 0.8375, 0.5613], ["Hf", 0.8902, 0.099, 0.6214], ["O", 0.702, 0.2833, 0.5304], ["Ga", 0.8832, 0.3351, 0.5503], ["O", 0.9101, 0.8936, 0.763], ["O", 0.0835, 0.61, 0.619], ["O", 0.356, 0.2612, 0.9067], ["O", 0.642, 0.5343, 0.5666], ["O", 0.0662, 0.5963, 0.7897], ["Hf", 0.6493, 0.1003, 0.822], ["Hf", 0.6026, 0.3769, 0.5756], ["Hf", 0.7136, 0.6718, 0.7091], ["O", 0.4549, 0.3902, 0.759], ["Hf", 0.1867, 0.4176, 0.688], ["O", 0.0525, 0.0686, 0.5954], ["Hf", 0.086, 0.7308, 0.5652], ["O", 0.3977, 0.9847, 0.5212], ["O", 0.9567, 0.0271, 0.6759], ["O", 0.0067, 0.9582, 0.9158], ["O", 0.2488, 0.8324, 0.7765], ["O", 0.2649, 0.5192, 0.9393], ["Hf", 0.6551, 0.6196, 0.9079], ["O", 0.2134, 0.7892, 0.6072], ["O", 0.8261, 0.546, 0.6926], ["O", 0.0476, 0.0987, 0.7575], ["O", 0.0877, 0.0873, 0.5003], ["O", 0.4196, 0.7953, 0.965], ["O", 0.6939, 0.5248, 0.8471], ["O", 0.7008, 0.3397, 0.6235], ["O", 0.3074, 0.7068, 0.8696], ["O", 0.7592, 0.742, 0.8691], ["O", 0.2772, 0.985, 0.5839], ["O", 0.583, 0.0741, 0.5793], ["O", 0.707, 0.0653, 0.8831], ["Ga", 0.4236, 0.8859, 0.6689], ["O", 0.4576, 0.2818, 0.5654], ["O", 0.8596, 0.2125, 0.7319], ["O", 0.7271, 0.0783, 0.6549], ["Ga", 0.5991, 0.9189, 0.7419], ["O", 0.3429, 0.1779, 0.6227], ["O", 0.3396, 0.6254, 0.78], ["Ga", 0.7696, 0.5436, 0.7976], ["O", 0.113, 0.162, 0.9722], ["O", 0.1664, 0.2792, 0.7284], ["Hf", 0.3446, 0.9872, 0.7932], ["O", 0.4382, 0.4281, 0.8498], ["O", 0.2877, 0.5545, 0.6533], ["O", 0.574, 0.9151, 0.683], ["O", 0.0021, 0.4087, 0.6983], ["Ga", 0.1042, 0.1633, 0.5512], ["O", 0.8924, 0.4125, 0.4986], ["O", 0.0183, 0.284, 0.8074], ["O", 0.3177, 0.9937, 0.6734], ["O", 0.1563, 0.3635, 0.6296], ["O", 0.5441, 0.7519, 0.8924], ["Hf", 0.9443, 0.8659, 0.7004], ["O", 0.845, 0.6647, 0.7724]]}, "definitions": "The barrier for holes is the channel's valence edge less the insulator's, and that for electrons is the insulator's conduction edge less the channel's. By our own rule, the glass's valence edge passes over one filled level for every 20 anions, which in oxides usually puts it 0.2 to 0.7 eV under the highest, and with nitrogen can put it further. Its conduction edge passes over up to as many empty levels that are spread over fewer than ten atoms.", "run_times": ["r²SCAN and HSE06 on the channel's crystal in our DFT code (8 atoms): 322 s on 16 vCPUs (Intel Xeon).", "melt, quench and vibrations of the glass with PET-MAD, 6 runs (116 atoms): 2,748 to 3,529 s each on 4 vCPUs (AMD EPYC).", "r²SCAN relaxation of the glass in our DFT code, 6 runs (116 atoms): 183 to 1,103 s each on 16 vCPUs (AMD EPYC).", "levels of the glass in our DFT code, once with HSE06 and twice with dielectric-dependent PBE0, 6 runs (116 atoms): 951 to 1,694 s each on 16 vCPUs (AMD EPYC).", "melt and quench of the insulator on the channel with PET-MAD, 10 runs (245 atoms): 1,240 to 1,692 s each on 16 vCPUs (AMD EPYC).", "r²SCAN relaxation of the stack in our DFT code, 10 runs (245 atoms): 242 to 1,433 s each on 16 vCPUs (AMD EPYC, Intel Xeon)."]}